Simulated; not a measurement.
{"material": "amorphous SiO₂/largely crystalline HfO₂ with an oxide layer of 50% Be and 50% Ge", "family": "dipole layers between amorphous silica and largely crystalline hafnia", "design": {"dopant": "Be", "codopant": "Ge", "share": 50}, "added_cations_1e14_per_cm2": {"Be": 3.63, "Ge": 3.63}, "method": "Learned potentials made this structure. NEP89 quenched the two films, and PET-MAD relaxed them, and then, with every mass set to 25 u, melted the middle of the stack at 5000 K, held it at 3200 K for 4.5 ps, cooled it to 1400 K in 9 ps and then to 100 K, and relaxed it. r²SCAN at 500 eV (PAW, Γ point, dipole correction) then relaxed it for up to 12 steps, towards 0.12 eV/Å. Atoms tagged 0 stayed where the potentials put them, and those tagged 2 moved as one body. The undoped stacks' and crystalline oxides' values were calculated beforehand in the DFT code, with the same PAW files. A threshold shift is the vacuum step of a blank, which is the same stack with a layer of HfO₂, less this stack's.", "check_against_measurements": "This method missed its check: for six elements, differences between mean shifts were 0.32 V off, where 0.25 was allowed and predicting no change gives 0.44. That supports a large change's direction, and not its size. The other quantities are unchecked. No measured shift was compared for Be. No measured shift was compared for Ge.", "limits": "There is no silicon channel, gate metal or fixed charge, and the layer was put at the interface by hand. The potentials have no explicit long-range electrostatics. PET-MAD's energies favour large dipoles more than r²SCAN's do, so it probably exaggerates differences between layers. The slab's free faces can set its gap. The melt's height is fixed by an assumed volume for each oxide, which the added thickness mostly repeats.", "note": "This is one small glass. Its step scatters from glass to glass by 0.6 to 1.2 V, depending on the layer, so only the mean of many is a prediction. A state's shares are as the DFT code divides it among the atoms, and another division would give other shares.", "zero_of_the_shifts": "The blank only adds HfO₂ to HfO₂, which should shift nothing, yet its vacuum step lies 0.26 ± 0.05 V from that of the stack with no layer, for an unknown cause. So the zero of these shifts is unsure by about that much, and those from the blank were mostly more negative than the measured ones.", "threshold_shift_of_all_cells_V": {"mean": 0.158, "standard_error": 0.072, "cells": 126, "mean_from_the_stack_with_no_layer": 0.423}, "r2SCAN": {"vacuum_step_hafnia_less_silica_eV": -1.02, "slab_gap_eV": 4.112, "highest_filled_state_shares": {"O": 0.94, "Si": 0.0, "Hf": 0.06, "Ge": 0.0, "Be": 0.0}, "lowest_empty_state_shares": {"O": 0.38, "Si": 0.0, "Hf": 0.61, "Ge": 0.01, "Be": 0.0}, "threshold_shift_V": -0.125, "largest_force_left_eV_per_angstrom": 0.074, "dopants": {"Be": {"effective_coordination_number": 3.18, "oxygen_bond_angstrom": 1.555, "share_of_its_oxygens_on_Si": 0.25, "share_of_its_oxygens_on_Hf": 0.75}, "Ge": {"effective_coordination_number": 4.08, "oxygen_bond_angstrom": 1.764, "share_of_its_oxygens_on_Si": 0.12, "share_of_its_oxygens_on_Hf": 0.81}}, "Si_O_Si_bridges": 43, "oxygens_on_one_Si": 10, "O_O_bonds": 0}, "structure_from_the_learned_potentials": {"cell_angstrom": [10.5, 10.5, 28.0], "elements": "O O O O O O O O O Si O O Si Si O Si Si Si O O O O O O O Si O O O O O Si O O O O O O O O O O Si Si Si O Si O O O Si O O O Si Si O O Si Si Si O Si O Si Si O O Si O Si Si O Hf O O Hf Hf Hf O O Hf Hf O O O O Hf O O O O Hf Hf Hf Hf Hf O O O O Hf Hf O O O Hf O Hf O O O Hf Hf O O Hf O O Hf O Hf O O O Hf Hf O O O O O O Hf O O O O O O O O O O O O O Ge Ge Be O Be Ge Be O O Be O O O Ge O O O", "tags": "01101110110101000101001000100111001000011100110111111101000100000100111121112212122111121122111111222112222212221121222222121221111122122212111111111111111111111111", "positions_angstrom": [[2.528, 2.356, 7.611], [2.893, 8.627, 10.553], [9.232, 0.752, 10.251], [9.384, 2.866, 5.338], [3.038, 3.768, 11.669], [0.506, 4.531, 11.484], [6.554, 8.153, 18.756], [5.701, 1.542, 7.996], [4.864, 1.71, 10.39], [1.645, 8.1, 9.707], [9.777, 0.232, 5.608], [0.835, 6.91, 10.447], [1.121, 2.605, 8.385], [10.265, 2.192, 13.371], [4.651, 5.591, 5.068], [5.046, 5.304, 8.223], [5.757, 1.38, 6.383], [9.718, 9.826, 9.642], [10.267, 6.33, 7.424], [10.32, 3.408, 14.414], [6.161, 8.542, 7.726], [0.676, 4.146, 8.228], [2.716, 4.386, 16.636], [8.3, 8.687, 6.056], [2.06, 7.514, 8.209], [2.782, 2.344, 5.992], [4.562, 10.168, 12.206], [6.246, 7.569, 5.283], [6.214, 5.723, 7.191], [8.935, 8.821, 10.611], [0.785, 9.478, 9.719], [10.233, 5.812, 10.905], [2.756, 3.814, 5.304], [6.211, 10.37, 5.909], [7.316, 2.448, 10.093], [10.495, 1.789, 7.544], [9.468, 9.701, 8.062], [2.093, 6.323, 5.899], [4.251, 1.66, 5.77], [5.388, 8.996, 10.12], [1.37, 2.428, 9.957], [7.196, 7.136, 9.919], [6.706, 8.83, 6.229], [8.045, 3.649, 5.925], [4.291, 8.765, 11.29], [4.461, 7.448, 12.174], [3.29, 5.213, 5.887], [9.917, 6.428, 14.904], [1.086, 2.183, 12.441], [4.817, 6.638, 9.097], [5.253, 1.103, 11.811], [5.488, 4.003, 9.086], [6.875, 0.687, 11.913], [9.079, 6.512, 11.814], [1.117, 7.121, 6.938], [8.152, 1.537, 11.158], [1.428, 1.684, 5.344], [7.371, 4.934, 5.096], [9.78, 4.975, 8.19], [1.558, 3.278, 11.35], [6.162, 5.963, 5.585], [6.855, 2.518, 5.948], [9.676, 9.382, 6.492], [8.59, 4.231, 7.364], [10.389, 1.69, 5.912], [5.938, 7.823, 9.156], [3.717, 4.89, 7.417], [0.492, 8.458, 6.246], [8.044, 7.633, 11.229], [9.311, 5.282, 9.671], [5.861, 2.455, 9.324], [6.733, 9.614, 18.114], [3.488, 9.101, 22.932], [5.274, 6.688, 13.786], [6.595, 2.598, 18.536], [3.825, 6.473, 15.248], [1.739, 2.701, 22.501], [1.74, 7.95, 22.499], [6.987, 4.194, 17.358], [6.991, 6.66, 22.868], [7.696, 9.496, 16.85], [3.488, 5.286, 21.401], [5.239, 7.949, 22.5], [10.44, 0.857, 14.273], [3.244, 2.64, 18.639], [0.574, 2.888, 18.738], [6.922, 5.454, 19.194], [10.492, 0.036, 21.401], [2.634, 10.105, 17.022], [3.428, 0.116, 19.317], [10.487, 3.851, 22.925], [5.238, 9.416, 21.112], [10.105, 3.176, 16.388], [5.128, 6.645, 18.768], [6.646, 9.635, 13.744], [3.096, 8.187, 15.979], [1.69, 0.377, 15.226], [8.434, 9.758, 14.395], [10.49, 6.662, 22.868], [3.49, 1.411, 22.874], [1.74, 4.165, 21.11], [4.912, 1.642, 18.892], [1.668, 1.176, 18.543], [8.741, 9.42, 21.108], [1.741, 1.438, 20.92], [8.742, 6.691, 20.914], [8.739, 2.699, 22.494], [10.49, 9.103, 22.926], [8.804, 1.735, 18.859], [6.986, 3.85, 22.921], [5.236, 1.437, 20.914], [6.99, 1.41, 22.865], [8.944, 6.437, 18.771], [1.791, 4.49, 18.449], [5.239, 6.688, 20.916], [7.062, 6.017, 14.201], [5.237, 2.7, 22.495], [8.738, 4.168, 21.106], [8.745, 1.44, 20.912], [10.488, 5.285, 21.399], [1.742, 6.687, 20.916], [6.989, 0.033, 21.399], [8.811, 3.608, 18.097], [3.489, 3.852, 22.927], [5.414, 8.437, 14.731], [6.988, 5.285, 21.399], [3.489, 0.034, 21.405], [0.094, 5.468, 19.325], [10.387, 0.415, 19.199], [8.893, 1.373, 16.786], [6.073, 0.74, 14.789], [5.261, 3.176, 15.997], [1.742, 9.414, 21.108], [8.74, 7.952, 22.496], [7.304, 0.2, 19.226], [3.489, 6.66, 22.871], [10.489, 1.41, 22.871], [5.237, 4.166, 21.105], [3.477, 5.468, 19.257], [6.99, 9.101, 22.925], [1.116, 1.767, 16.641], [5.309, 10.424, 17.743], [4.022, 8.106, 17.861], [5.312, 5.427, 17.077], [0.083, 9.672, 16.249], [7.066, 8.157, 12.401], [2.496, 9.24, 14.474], [8.405, 5.717, 15.238], [4.156, 4.731, 15.813], [4.009, 3.66, 12.783], [4.454, 4.6, 13.954], [0.483, 6.193, 15.971], [4.874, 1.935, 14.78], [0.247, 8.374, 17.069], [4.94, 2.299, 12.916], [8.15, 3.968, 15.648], [3.84, 9.694, 18.055], [1.356, 7.388, 16.501], [9.806, 7.986, 18.157], [7.997, 6.084, 16.959], [8.986, 10.294, 15.949], [3.198, 1.637, 14.806], [8.921, 2.223, 12.397], [0.362, 4.952, 16.87]]}, "structure_after_r2SCAN": {"cell_angstrom": [10.5, 10.5, 28.0], "elements": "O O O O O O O O O Si O O Si Si O Si Si Si O O O O O O O Si O O O O O Si O O O O O O O O O O Si Si Si O Si O O O Si O O O Si Si O O Si Si Si O Si O Si Si O O Si O Si Si O Hf O O Hf Hf Hf O O Hf Hf O O O O Hf O O O O Hf Hf Hf Hf Hf O O O O Hf Hf O O O Hf O Hf O O O Hf Hf O O Hf O O Hf O Hf O O O Hf Hf O O O O O O Hf O O O O O O O O O O O O O Ge Ge Be O Be Ge Be O O Be O O O Ge O O O", "tags": "01101110110101000101001000100111001000011100110111111101000100000100111121112212122111121122111111222112222212221121222222121221111122122212111111111111111111111111", "positions_angstrom": [[2.528, 2.356, 7.611], [2.879, 8.509, 10.615], [9.139, 0.661, 10.225], [9.384, 2.866, 5.338], [3.025, 3.713, 11.59], [0.503, 4.532, 11.485], [6.14, 7.621, 18.894], [5.701, 1.542, 7.996], [4.838, 1.677, 10.419], [1.638, 8.075, 9.71], [9.777, 0.232, 5.608], [0.798, 6.889, 10.411], [1.121, 2.605, 8.385], [10.255, 1.855, 13.341], [4.651, 5.591, 5.068], [5.046, 5.304, 8.223], [5.757, 1.38, 6.383], [9.745, 9.786, 9.634], [10.267, 6.33, 7.424], [10.054, 2.787, 14.626], [6.161, 8.542, 7.726], [0.676, 4.146, 8.228], [2.312, 4.107, 16.724], [8.3, 8.687, 6.056], [2.06, 7.514, 8.209], [2.782, 2.344, 5.992], [4.538, 10.036, 12.229], [6.246, 7.569, 5.283], [6.214, 5.723, 7.191], [9.042, 8.7, 10.552], [0.828, 9.486, 9.698], [10.215, 5.788, 10.898], [2.756, 3.814, 5.304], [6.211, 10.37, 5.909], [7.282, 2.418, 10.106], [10.495, 1.789, 7.544], [9.468, 9.701, 8.062], [2.093, 6.323, 5.899], [4.251, 1.66, 5.77], [5.365, 8.933, 10.139], [1.291, 2.393, 9.965], [7.221, 7.115, 9.866], [6.706, 8.83, 6.229], [8.045, 3.649, 5.925], [4.293, 8.63, 11.315], [4.493, 7.332, 12.226], [3.29, 5.213, 5.887], [9.482, 5.877, 14.987], [1.089, 2.253, 12.52], [4.815, 6.628, 9.101], [5.174, 1.009, 11.833], [5.467, 3.988, 9.086], [6.795, 0.673, 11.933], [9.063, 6.456, 11.817], [1.117, 7.121, 6.938], [8.085, 1.457, 11.152], [1.428, 1.684, 5.344], [7.371, 4.934, 5.096], [9.78, 4.975, 8.19], [1.516, 3.261, 11.347], [6.162, 5.963, 5.585], [6.855, 2.518, 5.948], [9.676, 9.382, 6.492], [8.59, 4.231, 7.364], [10.389, 1.69, 5.912], [5.948, 7.802, 9.148], [3.717, 4.89, 7.417], [0.492, 8.458, 6.246], [8.077, 7.59, 11.183], [9.296, 5.253, 9.667], [5.827, 2.436, 9.345], [6.277, 9.084, 18.254], [3.019, 8.601, 23.078], [4.951, 6.426, 13.92], [6.118, 2.063, 18.609], [3.625, 6.239, 15.482], [1.27, 2.2, 22.648], [1.271, 7.449, 22.645], [6.554, 3.68, 17.467], [6.522, 6.16, 23.014], [7.216, 8.978, 16.961], [3.019, 4.785, 21.547], [4.77, 7.448, 22.646], [10.566, 0.355, 13.85], [2.812, 2.118, 18.698], [0.186, 2.405, 18.715], [6.48, 4.937, 19.341], [10.024, -0.465, 21.547], [2.178, 9.578, 17.221], [2.971, -0.38, 19.472], [10.018, 3.35, 23.071], [4.769, 8.915, 21.258], [9.694, 2.63, 16.558], [4.685, 6.129, 18.938], [6.485, 9.398, 13.749], [2.493, 7.66, 16.313], [1.38, -0.124, 15.247], [8.215, 9.666, 14.524], [10.021, 6.161, 23.014], [3.022, 0.91, 23.02], [1.271, 3.664, 21.256], [4.45, 1.117, 19.024], [1.222, 0.65, 18.621], [8.273, 8.919, 21.254], [1.272, 0.938, 21.066], [8.274, 6.19, 21.06], [8.27, 2.198, 22.641], [10.021, 8.602, 23.072], [8.309, 1.243, 19.023], [6.518, 3.349, 23.067], [4.767, 0.936, 21.06], [6.522, 0.909, 23.011], [8.46, 5.943, 18.912], [1.345, 4.051, 18.546], [4.77, 6.187, 21.062], [6.664, 5.54, 14.243], [4.769, 2.199, 22.641], [8.27, 3.667, 21.253], [8.276, 0.939, 21.058], [10.02, 4.784, 21.546], [1.273, 6.186, 21.062], [6.521, -0.467, 21.545], [8.346, 3.104, 18.271], [3.02, 3.352, 23.074], [5.472, 8.094, 14.751], [6.519, 4.784, 21.546], [3.02, -0.466, 21.551], [-0.372, 4.979, 19.453], [9.937, -0.04, 19.338], [8.469, 0.867, 16.987], [5.828, 0.472, 14.81], [4.865, 2.835, 16.03], [1.273, 8.913, 21.254], [8.272, 7.451, 22.642], [6.842, -0.323, 19.36], [3.02, 6.159, 23.018], [10.021, 0.91, 23.018], [4.768, 3.666, 21.251], [3.029, 4.953, 19.407], [6.521, 8.6, 23.071], [0.663, 1.152, 16.686], [4.849, 9.872, 17.89], [3.537, 7.595, 18.123], [4.919, 4.966, 17.252], [-0.346, 9.14, 16.356], [7.123, 8.176, 12.312], [2.196, 8.66, 14.695], [7.962, 5.192, 15.333], [3.785, 4.408, 15.915], [3.796, 3.457, 12.834], [3.994, 4.358, 14.071], [-0.004, 5.637, 16.087], [4.556, 1.574, 14.824], [-0.286, 7.868, 17.234], [4.664, 2.083, 12.999], [7.752, 3.447, 15.763], [3.389, 9.182, 18.243], [0.786, 6.822, 16.728], [9.275, 7.539, 18.336], [7.58, 5.573, 17.063], [8.551, 9.786, 16.198], [2.925, 1.096, 14.917], [8.937, 2.066, 12.362], [-0.094, 4.424, 16.996]]}, "run_times": ["melt and quench of 2 cells with the learned potential PET-MAD, 64 runs (164 atoms): 3,076 to 6,267 s each on 4 vCPUs (AMD EPYC).", "r²SCAN relaxation, 128 runs (164 atoms): 103 to 547 s each on 16 vCPUs (AMD EPYC, Intel Xeon).", "HSE06 single point, 4 runs (164 atoms): 415 to 1,285 s each on 16 vCPUs (AMD EPYC, Intel Xeon)."]}